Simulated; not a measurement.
{"formula": "Co2Sc2O7", "space_group": "I4_1/a", "property": "band gap", "method": {"name": "HSE06, without phonons or spin–orbit coupling", "program": "dft", "known_error": "In our tests on 44 magnetic insulators of 3d metals, HSE06 missed the measured gap, mostly an edge of absorption, by 0.7 eV on average, and was usually too wide."}, "notes": ["Coordinates of k are in the reciprocal axes of the conventional cell.", "The remaining notes are on the crystal's structure and ground state.", "r²SCAN+U can choose the wrong magnetic order, or give one to a crystal that really has none.", "With a U, an order of the d orbitals can distort a crystal far more than it really does."], "values": {"band_gap_eV": 2.3, "gap_type": "indirect, but nearly direct", "valence_top_at": "zone-boundary point k = (0.5, 0.5, 0)", "conduction_bottom_at": "Γ", "least_direct_gap_eV": 2.32, "least_direct_gap_at": "Γ", "sizes_of_the_largest_moments_within_atomic_spheres_μB": {"Co": 1.01}}, "structure": {"origin_choice": 2, "cell": {"a": 6.701, "c": 9.494}, "sites": [["Co", "8c", 0, 0, 0], ["Sc", "8d", 0, 0, 0.5], ["O", "4b", 0, 0.25, 0.625], ["O", "8e", 0, 0.25, 0.3335], ["O", "16f", 0.2087, 0.0404, 0.1281]], "relaxed_in": "r²SCAN+U (U = 2.3 eV on Co)", "starting_structure": "a guess, made by putting other elements into another crystal's structure, and relaxing or resizing it with learned potentials"}, "ground_state": {"method": "r²SCAN+U", "program": "dft", "energy_above_hull_meV_per_atom": 67, "band_gap_eV": 1.3, "magnetic_order": "antiferromagnetic"}, "notes_on_the_results": {"notes": ["The remaining notes are on the crystal's structure and ground state.", "The crystal's structure is within 0.1 Å of space group Fd-3m.", "The crystal's relaxation began in space group Fd-3m with 22 atoms in the primitive cell, and didn't keep that symmetry."]}, "run_times": {"this_property": ["HSE06 single point with band energies (22 atoms, 3×3×3 k-mesh, bands at 5 k-points, spin-polarised): 98 s on 16 vCPUs (AMD EPYC)."]}}